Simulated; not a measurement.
{"formula": "Cs2TlPaF8", "space_group": "I-4m2", "property": "refractive index and optical absorption", "method": {"name": "r²SCAN by independent particles, moved to HSE06's gap, without excitons, local fields, phonons or spin–orbit coupling", "program": "dft", "known_error": "In our tests on 54 crystals with direct gaps over 1.2 eV, it missed the refractive index measured below the gap by 3% on average, while Abbe numbers were about a quarter too high, and absorption near the edge was often only half the measured."}, "notes": ["If p, d or f levels of Tl and Pa form a band edge, spin–orbit coupling mixes them, which can brighten a weak or forbidden transition, though not one that parity forbids. r²SCAN misplaces the f levels of Pa, so the transitions from or to them are unreliable.", "The onsets share the error of HSE06's gap. In our three tests on gaps that end in an empty f level, HSE06 without spin–orbit coupling lay 0 to 1.1 eV above the measured optical gap.", "In our tests on five halides of Tl or Pb, HSE06's gap with the coupling was 0.4 to 1.0 eV narrower than the measured one.", "Coordinates of k are in the reciprocal axes of the conventional cell.", "The remaining notes are on the crystal's structure and ground state.", "Few compounds of Pa have been made, so a missing competing phase is likelier than usual.", "Where empty 5f levels set the gap, that in r²SCAN can be far narrower than a hybrid functional's, and we haven't tested it against measurement.", "With spin–orbit coupling a gap in r²SCAN is usually too narrow, so it needn't be nearer the real one than the gap without."], "caution": "Some of these results are doubtful; see the notes after them.", "structure": {"cell": {"a": 6.455, "c": 12.258}, "sites": [["Cs", "2a", 0, 0, 0], ["Cs", "2c", 0, 0.5, 0.25], ["Tl", "2b", 0, 0, 0.5], ["Pa", "2d", 0, 0.5, 0.75], ["F", "16j", 0.1954, 0.2989, 0.6455]], "relaxed_in": "r²SCAN", "starting_structure": "a calculated one from the Alexandria database"}, "values": {"refractive_index_at_long_wavelengths": 1.59, "electronic_permittivity": 2.54, "refractive_index_at_589_nm": 1.61, "refractive_index_at_589_nm_by_polarisation": {"across c": 1.61, "along c": 1.62}, "birefringence_at_long_wavelengths": 0.005, "birefringence_at_589_nm": 0.006, "abbe_number": 44, "onset_of_direct_absorption_at_1_per_μm_eV": 5.42, "onset_above_band_gap_eV": 0.04, "onset_of_direct_absorption_at_10_per_μm_eV": 5.45, "direct_absorption_at_589_nm_per_μm": 0, "efficiency_of_an_ideal_solar_cell_0.5_μm_thick_by_direct_absorption_percent": 0.0}, "ground_state": {"method": "r²SCAN", "program": "dft", "energy_above_hull_meV_per_atom": 19, "magnetic_order": "none"}, "notes_on_the_results": {"notes": ["Every transition is moved up by 1.11 eV, which makes the least direct gap 5.42 eV, as in HSE06. The band gap in HSE06 is 5.38 eV, and without phonons nothing is absorbed between the two.", "The transition across r²SCAN's least direct gap, at the zone-boundary point k = (0.5, 0.5, 0.5), is weak: its Kane energy 2|p|²/m is 0.39 eV, as a mean over polarisations (0.27 across c and 0.64 along c). That is summed over the 2 transitions within about 0.03 eV of the lowest. The first transition at that point whose mean Kane energy is 1 eV or more lies 2.05 eV higher. But absorption is strong just above that gap, so the transition across the least direct gap doesn't describe the edge.", "Up to 12 eV, the mean ε₂, smoothed by 0.1 eV, has 5 peaks, of which the lowest in energy and the most prominent are 1.2 at 5.6 eV, 1.8 at 6.8 eV, 4.2 at 8.3 eV and 2.4 at 9.7 eV.", "Spin–orbit coupling, which is left out, narrows the least direct gap by 0.20 eV, and may move the onsets by as much."]}, "run_times": {"this_property": ["HSE06 single point with band energies (12 atoms, 3×3×3 k-mesh, bands at 4 k-points): 50 s on 16 vCPUs (Intel Xeon).", "r²SCAN single point with independent-particle optics (12 atoms, 75 k-points, 111 bands, k·p interpolation between the k-points): 45 s on 4 vCPUs (Intel Xeon).", "r²SCAN single point with independent-particle optics (12 atoms, 75 k-points, 1 k-point for the optics, 38 empty bands): 20 s on 4 vCPUs (Intel Xeon).", "Together these used 18 vCPU-minutes."]}}